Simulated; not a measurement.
{"formula": "Rb2KCaCl5", "space_group": "Immm", "property": "Bader charges", "method": {"name": "r²SCAN+rVV10, with Bader's analysis of the density", "program": "our DFT code", "known_error": "In our tests on over 100 crystals, our DFT code's and VASP's mean charges of an element differed by 0.01 e in the median, and by about 0.3 e at most, in perchlorates, where our DFT code's match a calculation with all the electrons."}, "notes": ["A Bader charge is not an oxidation state: in a salt it's usually smaller, and in an alloy it also counts how the atoms share the space.", "Our own script averages the atoms' charges, and gives any maximum of the density on a bond between two like atoms of a non-metal or metalloid to those atoms.", "The remaining notes are on the crystal's structure and ground state.", "The gap of a halide in r²SCAN+rVV10 is typically 25 to 35% too narrow, by our tests."], "values": {"mean_charges_e": {"Rb": 0.86, "K": 0.91, "Ca": 1.57, "Cl": -0.84}, "mean_basin_volumes_Å3": {"Rb": 28.3, "K": 26.1, "Ca": 12.3, "Cl": 37.0}}, "structure": {"cell": {"a": 5.168, "b": 7.435, "c": 15.597}, "sites": [["Rb", "4i", 0, 0, 0.2933], ["K", "2b", 0, 0.5, 0.5], ["Ca", "2d", 0.5, 0, 0.5], ["Cl", "2c", 0.5, 0.5, 0], ["Cl", "8l", 0, 0.2469, 0.1251]], "relaxed_in": "r²SCAN+rVV10", "starting_structure": "a calculated one from the Alexandria database"}, "ground_state": {"method": "r²SCAN+rVV10", "program": "our DFT code", "energy_above_hull_meV_per_atom": 74, "magnetic_order": "none"}, "notes_on_the_results": {"notes": ["The basins leave out 7% of the cell, where the density is under 0.001 electrons per bohr³."]}, "run_times": {"this_property": ["Our DFT code, r²SCAN+rVV10 single point with Bader charges (9 atoms, 135 k-points): 24 s on 4 vCPUs (Intel Xeon)."]}}